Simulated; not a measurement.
{"formula": "MgScHf2N4", "space_group": "Imma", "property": "plasma frequency and Fermi velocity", "method": {"name": "r²SCAN", "program": "The DFT code and BoltzTraP2 26.3.1", "known_error": "In our tests on 28 metals, its plasma frequencies missed the measured ones by 13% in the median and were mostly too high, most of all in the magnets Fe and FeSn, at 1.7 and 2.6 times the measured."}, "notes": ["BoltzTraP2 interpolated the bands from 512 irreducible k-points. The sums over the Fermi surface are at 300 K, without spin–orbit coupling. The plasma frequency is Drude's, unscreened. All electrons are taken to have one mean free path λ, which isn't calculated. Correlations that make electrons heavier are left out."], "structure": {"cell": {"a": 6.344, "b": 6.357, "c": 8.979}, "sites": [["Mg", "4a", 0, 0, 0], ["Sc", "4c", 0.25, 0.25, 0.25], ["Hf", "4b", 0, 0, 0.5], ["Hf", "4d", 0.25, 0.25, 0.75], ["N", "8h", 0, 0.0037, 0.7477], ["N", "8i", 0.2439, 0.25, 0.5026]], "relaxed_in": "r²SCAN", "starting_structure": "a calculated one from the Alexandria database"}, "values": {"plasma_frequency_eV": 4.96, "rms_fermi_velocity_1e5_m_per_s": 8.54, "resistivity_times_mean_free_path_1e-16_ohm_m2": 17.2, "lowest_plasma_frequency_eV": 4.63, "highest_plasma_frequency_eV": 5.17, "resistivity_times_mean_free_path_along_best_axis_1e-16_ohm_m2": 16.1, "resistivity_times_mean_free_path_along_worst_axis_1e-16_ohm_m2": 19.1}, "ground_state": {"method": "r²SCAN", "program": "dft", "energy_above_hull_meV_per_atom": 13, "magnetic_order": "none"}, "notes_on_the_results": {"notes": ["The plasma frequency is 5.17 eV along b, 5.05 along a and 4.63 along c, with a root mean square of 4.96. On their own k-mesh, these sums have 0.15 states per eV and atom at the Fermi level.", "The resistivity times λ is 16.1 × 10⁻¹⁶ Ω m² along b, 16.6 along a and 19.1 along c, with a harmonic mean of 17.2."]}, "run_times": {"this_property": ["r²SCAN single point with band energies, 5 runs (16 atoms, 6×6×6 k-mesh): from 16 s (bands at 195 k-points) to 43 s (bands at 320 k-points) on 16 vCPUs (Intel Xeon), summing to 2.8 min.", "BoltzTraP2, band interpolation and Boltzmann transport, 3 runs (16 atoms, 3 bands): from 6 s (77 irreducible k-points) to 9 s (512 irreducible k-points) on 4 vCPUs (AMD EPYC), summing to 21 s.", "Together these used 46 vCPU-minutes."]}}